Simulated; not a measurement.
{"formula": "Ca2SnS3", "space_group": "Immm", "property": "refractive index and optical absorption", "method": {"name": "r²SCAN by independent particles, moved to HSE06's gap, without excitons, local fields, phonons or spin–orbit coupling", "program": "dft", "known_error": "In our tests on 54 crystals with direct gaps over 1.2 eV, it missed the refractive index measured below the gap by 3% on average, while Abbe numbers were about a quarter too high, and absorption near the edge was often only half the measured."}, "notes": ["The onsets share the error of HSE06's gap. In our tests on 150 semiconductors to which it gave 1 to 4 eV, HSE06 missed the measured gap by 0.3 eV on average, and was up to about 1 eV too narrow in ionic ones.", "Coordinates of k are in the reciprocal axes of the conventional cell.", "The remaining notes are on the crystal's structure and ground state.", "The gap in r²SCAN is typically 20 to 30% too narrow, by our tests."], "caution": "Some of these results are doubtful; see the notes after them.", "values": {"refractive_index_at_long_wavelengths": 2.78, "electronic_permittivity": 7.79, "refractive_index_at_589_nm": 3.85, "refractive_index_at_589_nm_by_polarisation": {"along a": 2.82, "along b": 5.9, "along c": 2.83}, "birefringence_at_long_wavelengths": 0.605, "birefringence_at_589_nm": 3.082, "abbe_number": null, "onset_of_direct_absorption_at_1_per_μm_eV": 1.98, "onset_above_band_gap_eV": 0.03, "onset_of_direct_absorption_at_10_per_μm_eV": 2.17, "direct_absorption_at_589_nm_per_μm": 4.6, "efficiency_of_an_ideal_solar_cell_0.5_μm_thick_by_direct_absorption_percent": 22.5}, "structure": {"cell": {"a": 4.057, "b": 5.744, "c": 12.265}, "sites": [["Ca", "4i", 0, 0, 0.3345], ["Sn", "2a", 0, 0, 0], ["S", "2d", 0.5, 0, 0.5], ["S", "4j", 0.5, 0, 0.1721]], "relaxed_in": "r²SCAN", "starting_structure": "a calculated one from the Alexandria database"}, "ground_state": {"method": "r²SCAN", "program": "dft", "energy_above_hull_meV_per_atom": 54, "magnetic_order": "none"}, "notes_on_the_results": {"notes": ["Every transition is moved up by 0.29 eV, which makes the least direct gap 1.98 eV, as in HSE06. The band gap in HSE06 is 1.95 eV, and without phonons nothing is absorbed between the two.", "The transition across r²SCAN's least direct gap, at the zone-boundary point k = (0, 0.5, 0.5), is allowed: its Kane energy 2|p|²/m is 4.02 eV, as a mean over polarisations (0.00 along a, 11 along b and 0.63 along c).", "Some polarisation reaches 1 per μm at 1.98 eV, and at 2.23 eV all of them do, a spread of 0.25 eV. By axis, it is first reached at 2.19 eV along a, 1.98 eV along b and 2.23 eV along c.", "Up to 9 eV, the mean ε₂, smoothed, has peaks of 13 at 2.3 eV and 15 at 5.3 eV.", "Light of 589 nm lies above the direct gap, so the index there is the real part of a complex one, which we haven't tested and which can change fast with the wavelength. The mean index doesn't rise from 656 nm to 486, where it is 3.34 and 2.67, so it has no Abbe number.", "The mean indices, the absorption, its onsets and the efficiency are from n and k averaged over the three principal polarisations, whose permittivities are the eigenvalues of the complex tensor. The electronic permittivity is the mean of those eigenvalues in the static limit, and so needn't be the mean index squared. At 589 nm the three polarisations have indices of 2.82, 2.83 and 5.90, and coefficients 4πk/λ of 0.08, 0.68 and 13 per μm. Where the polarisations differ much, a real film or powder can be far from their mean, depending on its grains' size and orientation.", "Sunlight (AM1.5G) offers 15.8 mA/cm² above the band gap of 1.95 eV, of which a film 500 nm thick on a mirror, with no reflection at its front, absorbs 14.8. With only the radiative loss of a perfect absorber with that gap, a film's efficiency would be 22.5%.", "Spin–orbit coupling, which is left out, narrows the least direct gap by 0.06 eV, and may move the onsets by as much."]}, "run_times": {"this_property": ["HSE06 single point with band energies (6 atoms, 72 k-points, bands at 6 k-points): 13 s on 16 vCPUs (AMD EPYC).", "r²SCAN single point with independent-particle optics, 2 runs (6 atoms, 135 k-points): 8 s (1 k-point for the optics, 21 empty bands) and 1.7 min (37 empty bands) on 4 vCPUs (AMD EPYC).", "Together these used 11 vCPU-minutes."]}}